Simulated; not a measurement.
{"formula": "TiFeRh2", "space_group": "P4/mmm", "property": "relaxed structure and formation energy", "method": {"name": "r²SCAN", "program": "dft", "known_error": "On magnetic metals in our tests, it missed measured formation enthalpies by 0.08 eV per atom and volumes by 2% on average. Its competing phases and elements may have used any of our builds. Put on one zero, their energies agreed within 0.13 meV per atom in nine of ten, but about one magnetic run in fifty ended in another state."}, "notes": ["A learned potential took the relaxation's first steps, and DFT finished it. No distortion of lower symmetry was looked for, except any that an order of spins or orbitals brings, so the crystal may be unstable against one.", "The hull is built from a list of measured and predicted phases of these elements, in the same method. Most of those were relaxed by a learned potential and then loosely by DFT, which in a few left the potential's cell as it was.", "In our tests the cohesive energies of 22 transition metals missed by 0.4 eV per atom on average, and a compound carries its elements' errors in proportion.", "The states at the Fermi level are averaged over about 0.1 eV.", "The formation energy is relative to ω-Ti (lower in r²SCAN than its usual form), ferromagnetic bcc Fe and fcc Rh.", "r²SCAN puts the magnetic metals Cr, Fe and Co too low in energy beside many of their compounds, so one that has been made can seem unstable, most of all where that element is among its competing phases. In our tests, the formation energies of CoSb, Co₂P, Zr₂Co, HfCo₂, FeGe, FeSi and Cr₃Si lay about 0.1 to 0.2 eV per atom above measured ones, but those of Pt's alloys with Cr or Fe (CrPt₃, FePt, FePt₃ and Fe₃Pt) lay about as far below.", "r²SCAN can give a metal moments that are too large, or that the real one lacks, and can choose the wrong order."], "structure": {"cell": {"a": 4.025, "c": 3.4}, "sites": [["Ti", "1a", 0, 0, 0], ["Fe", "1c", 0.5, 0.5, 0], ["Rh", "2e", 0, 0.5, 0.5]], "relaxed_in": "r²SCAN", "before_relaxation": {"source": "a calculated one from the Alexandria database", "space_group": "P4/mmm", "cell": {"a": 4.028, "c": 3.472}, "sites": [["Ti", "1a", 0, 0, 0], ["Fe", "1c", 0.5, 0.5, 0], ["Rh", "2e", 0, 0.5, 0.5]]}}, "values": {"formation_energy_eV_per_atom": -0.567, "energy_above_hull_meV_per_atom": 46, "cohesive_energy_eV_per_atom": 5.62, "band_gap_eV": 0.0, "states_at_fermi_level_per_eV_per_atom": 0.77, "unenhanced_sommerfeld_coefficient_mJ_per_K2_per_mol_of_atoms": 1.8, "density_g_per_cm3": 9.33, "volume_Å3_per_atom": 13.78, "magnetic_order": "antiferromagnetic", "kind_of_order_is_decided_in_this_method": true, "net_moment_μB_per_formula_unit": 0.0, "dimensions_of_bonding": 3, "is_polar": false, "nearest_neighbours_Å": {"Fe–Rh": 2.63, "Ti–Rh": 2.63}, "neighbours": {"Ti": "8 Rh at 2.63 Å and 4 Fe at 2.85 Å [cuboctahedron]", "Fe": "8 Rh at 2.63 Å and 4 Ti at 2.85 Å [cuboctahedron]", "Rh": "4 Ti at 2.63 Å, 4 Fe at 2.63 Å and 4 Rh at 2.85 Å [cuboctahedron]"}, "shortest_distances_of_other_pairs_Å": {"Ti–Ti": 3.4, "Fe–Fe": 3.4}, "lowest_mixture_of_other_formulas": [{"formula": "Ti3Rh5", "space_group": "Pbam", "share_of_atoms": 0.667, "formation_energy_eV_per_atom": -0.838, "structure_is_from": "the Materials Project"}, {"formula": "Fe3Rh", "space_group": "P4/mmm", "share_of_atoms": 0.333, "formation_energy_eV_per_atom": -0.165, "structure_is_from": "Alexandria"}], "energy_above_that_mixture_meV_per_atom": 46}, "notes_on_the_results": {"notes": ["Another structure of this formula, one built by analogy with a form of TiMnRh₂, in space group Fm-3m, lies 38 meV per atom above the crystal."]}, "run_times": {"relaxation_and_ground_state": ["The learned potential PET-OMat, first guess at the structure, which DFT may not use (4 atoms): 8 s on 4 vCPUs (Intel Xeon).", "r²SCAN single point (4 atoms, 160 k-points, spin-polarised): 8 s on 4 vCPUs (AMD EPYC).", "r²SCAN relaxation (4 atoms, 686 k-points, spin-polarised, 5 steps): 16 s on 4 vCPUs (AMD EPYC).", "r²SCAN relaxation, 3 runs (spin-polarised): from 11 s (8 atoms, 350 k-points, 5 steps) to 20 s (8 atoms, 1,872 k-points, 4 steps) on 16 vCPUs (AMD EPYC), summing to 45 s.", "r²SCAN single point, 12 runs (light settings): from 7 s (4 atoms, 588 k-points) to 31 s (8 atoms, 288 k-points, spin-polarised) on 4 vCPUs, summing to 3.0 min.", "r²SCAN single point, 3 runs (spin-polarised): from 14 s (16 atoms, 144 k-points, light settings) to 17 s (8 atoms, 1,872 k-points) on 16 vCPUs (AMD EPYC), summing to 45 s.", "r²SCAN single point with band energies (8 atoms, 1,872 k-points, bands at 190 k-points, spin-polarised): 19 s on 16 vCPUs (AMD EPYC).", "Together these used 43 vCPU-minutes."]}}